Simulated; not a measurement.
{"formula": "Y2BiF11", "space_group": "Ibam", "property": "effective masses", "method": {"name": "r²SCAN without spin–orbit coupling or phonons, as the bare bands' conductivity masses, averaged over each edge's carriers at 300 K", "program": "The DFT code and BoltzTraP2 26.3.1"}, "notes": ["A carrier's mass is the harmonic mean over directions.", "The distance to the next band is the least at one k-point, among the states within 0.1 eV of the edge.", "A density-of-states mass gives the effective density of states at 300 K, and can lie under the conductivity mass where a band isn't parabolic.", "Spin–orbit coupling on its heavy atoms can change the masses markedly.", "Values are capped at 50 mₑ. A heavier mass is only rough, and the interpolation's noise can make it far too light.", "Coordinates of k are in the reciprocal axes of the conventional cell.", "The remaining notes are on the crystal's structure and ground state.", "The gap of a halide in r²SCAN is typically 25 to 35% too narrow, by our tests."], "caution": "Some of these results are doubtful; see the notes after them.", "structure": {"cell": {"a": 7.938, "b": 10.213, "c": 10.694}, "sites": [["Y", "8j", 0.1362, 0.3182, 0], ["Bi", "4a", 0, 0, 0.25], ["F", "4d", 0.5, 0, 0], ["F", "8j", 0.1291, 0.7209, 0], ["F", "16k", 0.0919, 0.1637, 0.1504], ["F", "16k", 0.2049, 0.064, 0.3585]], "relaxed_in": "r²SCAN", "starting_structure": "a calculated one from the Alexandria database"}, "values": {"electron_mass_mₑ": 1.2, "electron_masses_by_direction_mₑ": {"along b": 1.1, "along c": 1.1, "along a": 1.5}, "electron_density_of_states_mass_mₑ": 1.2, "effective_density_of_conduction_states_at_300_K_per_cm3": 3.2e+19, "conduction_bottom_at": "Γ", "distance_to_the_next_conduction_band_eV": 0.05, "hole_mass_mₑ": 27, "hole_masses_by_direction_mₑ": {"along a": 16, "along b": 24, "along c": "over 50"}, "hole_density_of_states_mass_mₑ": 19, "effective_density_of_valence_states_at_300_K_per_cm3": 2.1e+21, "valence_top_at": "near k = (0.45, 0, 0.03)", "distance_to_the_next_valence_band_eV": 0.0}, "ground_state": {"method": "r²SCAN", "program": "dft", "energy_above_hull_meV_per_atom": 73, "magnetic_order": "none"}, "notes_on_the_results": {"notes": ["Holes, whose edge lies at a point near k = (0.45, 0, 0.03): 16.0 mₑ along a, 23.8 along b and 140 along c, with a harmonic mean of 26.9. Their density-of-states mass, with all bands and valleys, is 18.9 mₑ. At the edge's own wavevector, the next band lies 0.04 eV lower. Among the states within 0.1 eV of the edge, that vertical distance falls to zero.", "The gap of these bands, 1.95 eV, is well under HSE06's with spin–orbit coupling, 3.33, so their edges may be other states than the real ones, or have other shapes."], "on_the_method": {"known_error": "We have no test on bands as narrow as its holes', whose masses depend strongly on the functional, and whose real carriers often hop as small polarons."}}, "run_times": {"this_property": ["r²SCAN single point with band energies, 5 runs (28 atoms, 3×3×3 k-mesh): from 10 s (bands at 33 k-points) to 39 s (bands at 320 k-points) on 16 vCPUs, summing to 2.1 min.", "r²SCAN single point with band energies (28 atoms, 3×3×3 k-mesh, bands at 1 k-point): 10 s on 4 vCPUs (AMD EPYC).", "BoltzTraP2, band interpolation and Boltzmann transport (28 atoms, 6 bands, 160 irreducible k-points): 4 s on 4 vCPUs (AMD EPYC).", "Together these used 35 vCPU-minutes."]}}